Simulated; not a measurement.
{"formula": "BaScAu2Sb2", "space_group": "P-3m1", "property": "Mössbauer parameters", "of": {"nucleus": "197Au"}, "method": {"name": "r²SCAN+rVV10", "program": "dft", "known_error": "Those of linear gold(I) were 11 to 38% too small, and those of square-planar gold(III) up to 1.9 mm/s off, most of all where the measured one is near zero."}, "notes": ["Spin–orbit coupling is left out, which can move the gradients at and beside Au and Sb. In our tests it moved some heavy elements' by next to nothing, and Bi's in Bi₂Se₃ by over half.", "The line was fitted to shifts from −1.47 to +2.45 mm/s, so one outside that range may be further off."], "structure": {"cell": {"a": 4.63, "c": 8.331}, "sites": [["Ba", "1a", 0, 0, 0], ["Sc", "1b", 0, 0, 0.5], ["Au", "2d", "1/3", "2/3", 0.3385], ["Sb", "2d", "1/3", "2/3", 0.7301]], "relaxed_in": "r²SCAN+rVV10", "starting_structure": "a calculated one from the Alexandria database"}, "values": {"sites": {"Au": {"isomer_shift_mm_per_s": null, "quadrupole_splitting_mm_per_s": 2.48, "Vzz_1e21_V_per_m2": 23.4, "asymmetry": 0, "Vzz_axis": "along c"}}}, "ground_state": {"method": "r²SCAN+rVV10", "program": "dft", "energy_above_hull_meV_per_atom": 92, "magnetic_order": "none"}, "notes_on_the_results": {"notes": ["The parameters are for atoms at rest. Velocities are for the γ ray of 77.3 keV. The splitting has the sign of eQVzz, for the ground level's tabulated quadrupole moment Q of +547 mb (Stone, IAEA, INDC(NDS)-0833, 2021).", "At Au the isomer shift comes out as +3.22 mm/s.", "By Löwdin's projections in the DFT code, Au's d orbitals hold 9.66 electrons, and dxy + dx²−y² − (dxz + dyz)/2 − dz² is −0.07, with z along the axis of Vzz. These counts move charge from anions to cations, so they compare only between sites with like neighbours, and to about 0.03 electron. A positive imbalance makes Vzz more positive, but uneven p orbitals, which aren't counted, often outweigh it.", "The isomer shift is against a source in Pt, from the density at the nucleus by a straight line that is fitted to the measured shifts of 12 sites. It misses those by nearly a fifth of their range, so the shift isn't given as a value."]}, "run_times": {"this_property": ["r²SCAN+rVV10 single point with electric field gradients (6 atoms, 3,000 k-points): 70 s on 4 vCPUs (Intel Xeon).", "r²SCAN+rVV10 single point with electric field gradients on a coarser k-mesh as a check (6 atoms, 1,536 k-points): 59 s on 4 vCPUs (Intel Xeon).", "r²SCAN+rVV10 single point (6 atoms, 648 k-points): 22 s on 4 vCPUs (Intel Xeon).", "Together these used 10 vCPU-minutes."]}}